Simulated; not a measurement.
{"formula": "Pb(VO)2(PO4)2", "space_group": "P2_1/c", "property": "band gap and magnetic moments under pressure", "method": {"name": "r²SCAN+U (U = 1 eV on V), from cells of slightly less and more volume with the shape and atoms relaxed, at 0 K", "program": "dft", "known_error": "In our tests of r²SCAN on nine mostly stiff crystals without moments, the gap's dE/d ln V was on average 1.0 eV from the measured one and its dE/dP 7 meV per GPa, though a soft crystal's error per GPa can be many times that, and those tests say nothing of a magnet's slopes."}, "notes": ["The slopes leave out spin–orbit coupling, which can change them.", "The remaining notes are on the crystal's structure and ground state.", "r²SCAN+U can choose the wrong magnetic order, or give one to a crystal that really has none.", "A U can give moments to a compound with one d electron that really has none, as it does the metal SrVO₃, and VO₂, whose ions really pair."], "caution": "Some of these results are doubtful; see the notes after them.", "values": {"gap_slope_with_pressure_meV_per_GPa": -4.6, "gap_slope_with_log_volume_eV": 0.36, "least_direct_gap_slope_with_log_volume_eV": 0.46, "log_moment_slope_with_log_volume": 0.21, "hydrostatic_bulk_modulus_GPa": 78.8}, "structure": {"cell": {"a": 5.223, "b": 8.69, "c": 16.687, "beta": 90.9}, "sites": [["Pb", "4e", 0.0463, 0.1994, 0.1814], ["V", "4e", 0.1446, 0.6667, 0.5674], ["V", "4e", 0.4575, 0.0372, 0.3471], ["P", "4e", 0.3566, 0.2155, 0.5199], ["P", "4e", 0.3706, 0.0864, 0.8241], ["O", "4e", 0.1075, 0.1853, 0.0232], ["O", "4e", 0.1398, 0.0558, 0.8782], ["O", "4e", 0.1845, 0.6731, 0.1132], ["O", "4e", 0.2108, 0.5549, 0.8115], ["O", "4e", 0.322, 0.5128, 0.2493], ["O", "4e", 0.3372, 0.0998, 0.4521], ["O", "4e", 0.3569, 0.1379, 0.6039], ["O", "4e", 0.3741, 0.5385, 0.6358], ["O", "4e", 0.3742, 0.2433, 0.2989], ["O", "4e", 0.4048, 0.6839, 0.4865]], "relaxed_in": "r²SCAN+U (U = 1 eV on V)", "starting_structure": "a measured one from the Crystallography Open Database"}, "ground_state": {"method": "r²SCAN+U", "program": "dft", "energy_above_hull_meV_per_atom": 0, "band_gap_eV": 2.15, "band_gap_with_spin_orbit_eV": 2.08, "magnetic_order": "antiferromagnetic"}, "notes_on_the_results": {"notes": ["With 2% less and more volume (steps of 0.02 in ln V), and the shape and atoms relaxed, in the same magnetic order, the pressure changes by +1.69 and −1.46 GPa, which is a bulk modulus of 78.8 GPa. Each 1% of volume changes a by 0.20%, b by 0.50% and c by 0.30%, and the angles too.", "The r²SCAN+U gap changes by −10 meV when squeezed and by +4 meV when stretched, so dE/d ln V is 0.36 eV and dE/dP is −4.6 meV per GPa. The two sides differ, so that slope is rough.", "The least direct gap changes by −13 meV when squeezed and by +6 meV when stretched, so its dE/d ln V is 0.46 eV and its dE/dP is −5.8 meV per GPa. The two sides differ, so that slope is rough.", "The integral of the spin density's size, which is 0.18 μB per atom, changes by −0.43% when squeezed and by +0.40% when stretched, so d ln m/d ln V is 0.21.", "A slope of under 1 eV in the volume is within the method's error, so even its sign is unsure."]}, "run_times": {"this_property": ["r²SCAN+U relaxation in a fixed cell, 9 runs (120 atoms, 36 k-points, spin-polarised): from 4.8 min (5 steps) to 11 min (7 steps) on 16 vCPUs, summing to 72 min.", "r²SCAN+U single point with band energies, 3 runs (120 atoms, 36 k-points, bands at 33 k-points, spin-polarised): 4.8 to 5.5 min each on 16 vCPUs (Intel Xeon), summing to 16 min.", "Together these used 23 vCPU-hours."]}}